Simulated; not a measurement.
{"formula": "Mn2UNpO8", "space_group": "Cmmm", "property": "effective masses", "method": {"name": "r²SCAN+U without spin–orbit coupling or phonons, as the bare bands' conductivity masses, averaged over each edge's carriers at 300 K", "program": "The DFT code and BoltzTraP2 26.3.1", "known_error": "We have no test on magnets or on bands as narrow as its electrons', whose masses depend strongly on the functional and the U, and whose real carriers often hop as small polarons."}, "notes": ["A carrier's mass is the harmonic mean over directions.", "The distance to the next band is the least at one k-point, among the states within 0.1 eV of the edge.", "A density-of-states mass is that of one band with both spins which would hold as many carriers.", "The moments are held in their order, which a real crystal may have lost at 300 K. Another order, even of nearly the same energy, can halve or double a heavy mass.", "These masses can depend strongly on the U, and with the same U two codes differed by a quarter in one of our tests. Real carriers in such a crystal may hop as small polarons, which are left out.", "In reality an actinide's 5f bands are much changed by spin–orbit coupling and by correlation, which are left out, so the figures for any edge that is made of them are only a rough guide.", "Coordinates of k are in the reciprocal axes of the conventional cell.", "The remaining notes are on the crystal's structure and ground state.", "A partly filled 5f shell has several states in r²SCAN, and a calculation can end in one that is up to 0.1 eV per atom above the lowest, with another gap and another ranking of the magnetic orders.", "The ground state's moments on neptunium are the spins alone, without the orbital moments that spin–orbit coupling brings. The real moments on neptunium, and their order, may be quite different, or they may vanish.", "r²SCAN puts the filled 5f levels of neptunium too high and the empty ones too low, so the real gap may be much wider than r²SCAN's, as it was by 1.5 to 2 eV in our tests of three dioxides.", "r²SCAN+U can choose the wrong magnetic order, or give one to a crystal that really has none."], "caution": "Some of these results are doubtful; see the notes after them.", "values": {"electron_mass_mₑ": 3.0, "electron_masses_by_direction_mₑ": {"along c": 1.7, "along a": 4.8, "along b": 4.9}, "electron_density_of_states_mass_mₑ": 3.7, "effective_density_of_conduction_states_at_300_K_per_cm3": 1.8e+20, "conduction_bottom_at": "zone-boundary point k = (0, 1, 0)", "distance_to_the_next_conduction_band_of_its_spin_eV": 0.18, "distance_to_the_conduction_bottom_of_the_other_spin_eV": 0.51, "hole_mass_mₑ": 0.88, "hole_masses_by_direction_mₑ": {"along b": 0.51, "along c": 1.1, "along a": 1.8}, "hole_density_of_states_mass_mₑ": 0.92, "effective_density_of_valence_states_at_300_K_per_cm3": 2.2e+19, "valence_top_at": "zone-boundary point k = (0.5, 0.5, 0)", "distance_to_the_next_valence_band_of_its_spin_eV": 0.47, "distance_to_the_valence_top_of_the_other_spin_eV": 1.52}, "structure": {"cell": {"a": 6.636, "b": 6.717, "c": 6.98}, "sites": [["Mn", "4k", 0, 0, 0.2524], ["U", "2b", 0.5, 0, 0], ["Np", "2c", 0.5, 0, 0.5], ["O", "4g", 0.2061, 0, 0], ["O", "4h", 0.2074, 0, 0.5], ["O", "8n", 0, 0.308, 0.2511]], "relaxed_in": "r²SCAN+U (U = 1.7 eV on Mn and 1 eV on uranium)", "starting_structure": "a calculated one from the Alexandria database"}, "ground_state": {"method": "r²SCAN+U", "program": "dft", "energy_above_hull_meV_per_atom": 15, "magnetic_order": "ferromagnetic"}, "notes_on_the_results": {"notes": ["The gap of these bands, 0.42 eV, is well under HSE06's, 1.32, so their edges may be other states than the real ones, or have other shapes.", "The real crystal may be a metal, without these band edges.", "The remaining notes are on the crystal's structure and ground state.", "The gap depends on the magnetic order: on the k-points of the final runs in r²SCAN+U, an order with opposed spins at +7.8 meV per Mn or Np atom has a gap about 0.3 eV wider than the given order's."]}, "run_times": {"this_property": ["r²SCAN+U single point with band energies, 5 runs (12 atoms, 256 k-points, spin-polarised): from 15 s (bands at 69 k-points) to 66 s (bands at 320 k-points) on 16 vCPUs, summing to 4.0 min.", "r²SCAN+U single point with band energies (12 atoms, 256 k-points, bands at 1 k-point, spin-polarised): 32 s on 4 vCPUs (AMD EPYC).", "BoltzTraP2, band interpolation and Boltzmann transport (12 atoms, 5 bands, 499 irreducible k-points): 8 s on 4 vCPUs (AMD EPYC).", "Together these used 67 vCPU-minutes."]}}